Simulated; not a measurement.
{"formula": "Ta2Mo", "space_group": "P4/mmm", "property": "plasma frequency and Fermi velocity", "method": {"name": "r²SCAN", "program": "The DFT code and BoltzTraP2 26.3.1", "known_error": "In our tests on 28 metals, its plasma frequencies missed the measured ones by 13% in the median and were mostly too high, most of all in the magnets Fe and FeSn, at 1.7 and 2.6 times the measured."}, "notes": ["BoltzTraP2 interpolated the bands from 198 irreducible k-points. The sums over the Fermi surface are at 300 K, without spin–orbit coupling. The plasma frequency is Drude's, unscreened. All electrons are taken to have one mean free path λ, which isn't calculated. Correlations that make electrons heavier are left out."], "caution": "The crystal's structure or ground state is in some doubt; see the notes after the results.", "values": {"plasma_frequency_eV": 6.72, "rms_fermi_velocity_1e5_m_per_s": 5.92, "resistivity_times_mean_free_path_1e-16_ohm_m2": 7.03, "lowest_plasma_frequency_eV": 4.81, "highest_plasma_frequency_eV": 7.5, "resistivity_times_mean_free_path_along_best_axis_1e-16_ohm_m2": 5.6, "resistivity_times_mean_free_path_along_worst_axis_1e-16_ohm_m2": 14.4}, "structure": {"cell": {"a": 3.229, "c": 9.851}, "sites": [["Ta", "1a", 0, 0, 0], ["Ta", "1d", 0.5, 0.5, 0.5], ["Ta", "2g", 0, 0, 0.3226], ["Mo", "2h", 0.5, 0.5, 0.1652]], "relaxed_in": "r²SCAN", "starting_structure": "a calculated one from the Alexandria database"}, "ground_state": {"method": "r²SCAN", "program": "dft", "energy_above_hull_meV_per_atom": 19, "magnetic_order": "none"}, "notes_on_the_results": {"notes": ["The plasma frequency is 7.50 eV in the ab plane and 4.81 along c, with a root mean square of 6.72. On their own k-mesh, these sums have 0.85 states per eV and atom at the Fermi level.", "The resistivity times λ is 5.60 × 10⁻¹⁶ Ω m² in the ab plane and 14.4 along c, with a harmonic mean of 7.03.", "The remaining notes are on the crystal's structure and ground state.", "The crystal lies 19 meV per atom above another structure of this formula, one from Alexandria in space group I4/mmm."]}, "run_times": {"this_property": ["r²SCAN single point with band energies, 3 runs (6 atoms, 432 k-points): from 13 s (bands at 84 k-points) to 27 s (bands at 320 k-points) on 4 vCPUs (Intel Xeon), summing to 58 s.", "BoltzTraP2, band interpolation and Boltzmann transport, 2 runs (6 atoms, 9 bands): 9 s (198 irreducible k-points) and 10 s (84 irreducible k-points) on 4 vCPUs (Intel Xeon).", "Together these used 5.1 vCPU-minutes."]}}